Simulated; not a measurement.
{"formula": "CsAgMn2I8", "space_group": "R-3", "property": "magnetic ground state among collinear orders", "method": {"name": "r²SCAN+U+rVV10 (U = 1.7 eV on Mn)", "program": "dft", "known_error": "On oxides and halides with a U in our tests, it told rightly whether a magnet has a net moment or is an antiferromagnet in 158 of 184, missed measured ordered moments by 0.3 μB on average, and gave an order to 10 of 11 that really have none. Its competing phases and elements may have used any of our builds. Put on one zero, their energies agreed within 0.13 meV per atom in nine of ten, but about one magnetic run in fifty ended in another state."}, "notes": ["The moments are spins alone, and a site's is that within a sphere whose radius is about 0.4 of its atom's shortest bond.", "A label such as I1 counts that element's sites, in the structure's order.", "The values with spin–orbit coupling rest on a further run, with no atom moved and the spins started along c. All the others leave it out.", "The polarisation is averaged over about 0.1 eV."], "caution": "Some of these results are doubtful; see the notes after them.", "values": {"magnetic_order": "ferromagnetic", "kind_of_order_is_decided_in_this_method": true, "net_moment_μB_per_formula_unit": 8.0, "magnetisation_T": 0.2, "site_moments_μB": {"Ag": -0.18, "Mn": 4.38, "I1": -0.07, "I2": -0.11}, "spin_polarisation_at_fermi_level_percent": 100, "whole_band_gap_of_the_insulating_spin_eV": 3.31, "with_spin_orbit": {"sizes_of_spin_moments_μB": {"Ag": 0.16, "Mn": 4.39}, "net_spin_moment_μB_per_formula_unit": 8.2}, "without_it_on_the_same_k_points": {"sizes_of_spin_moments_μB": {"Ag": 0.18, "Mn": 4.38}, "net_spin_moment_μB_per_formula_unit": 8.0}, "list_of_orders": [{"order": "parallel spins", "energy_meV_per_magnetic_atom": 0}, {"order": "spins opposed in none of the Mn–Mn pairs at 6.46 Å, all at 6.80 Å and none at 7.19 Å", "energy_meV_per_magnetic_atom": 21}, {"order": "spins opposed in all of the Mn–Mn pairs at 6.46 Å, none at 6.80 Å and none at 7.19 Å", "energy_meV_per_magnetic_atom": 67}, {"order": "spins opposed in 2/3 of the Mn–Mn pairs at 6.46 Å, 2/3 at 6.80 Å and 1/3 at 7.19 Å", "energy_meV_per_magnetic_atom": 81}]}, "structure": {"cell": {"a": 7.189, "c": 31.008}, "sites": [["Cs", "3a", 0, 0, 0], ["Ag", "3b", 0, 0, 0.5], ["Mn", "6c", 0, 0, 0.2465], ["I", "6c", 0, 0, 0.3322], ["I", "18f", 0.0284, 0.3416, 0.5554]], "relaxed_in": "r²SCAN+U+rVV10 (U = 1.7 eV on Mn)", "starting_structure": "a calculated one from the Alexandria database"}, "ground_state": {"method": "r²SCAN+U+rVV10", "program": "dft", "energy_above_hull_meV_per_atom": 106}, "notes_on_the_results": {"notes": ["By their coarse meshes of k-points, the list's energies can be several meV off.", "This is the lowest state found from 14 collinear starts. The list's distances and energies, per Mn, are from rougher runs with fewer k-points, on the structure relaxed from parallel spins. With the two compared states relaxed and with the full k-points, the best other state lies 18.6 meV per Mn higher. The list leaves out further states, from +84 up.", "The Mn ions lie on a symmetry axis and, by a rough count from the net moment, may have their d level partly filled. Uniform strains that split it led to no clearly lower state, but no run started from a Jahn–Teller distortion that alternates from ion to ion. So r²SCAN+U+rVV10 could have missed a gap that needs such a distortion, or an order of the orbitals or charges.", "The electrons with a U may settle in several states, and this is the lowest that a search found in this cell.", "It is a half-metal, with its gap in the minority spin.", "The crystal comes out as a metal with its U, which suits insulators: a U favours moments, and an order of charges or orbitals that would open a gap can be missed."]}}